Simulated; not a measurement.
{"formula": "SrBi2Nb2O9", "space_group": "Cmc2_1", "property": "the electronic and static permittivities, Born charges and optical vibrations at Γ", "method": {"name": "the dielectric response, starting from the crystal as relaxed in r²SCAN0", "program": "our DFT code", "run_in": "r²SCAN0", "as_run": ["Our DFT code calculated the response to a field and the vibrations at Γ by perturbation theory in r²SCAN0, for the relaxed crystal. The force constants come from a coarser k-mesh than usual, and are corrected by the change that r²SCAN shows between the two."], "by_quantity": ["birefringence: r²SCAN0, of the electrons alone, at long wavelengths; in size", "refractive index: r²SCAN0, of the electrons alone, at long wavelengths"], "in_general": "Perturbation theory gives the electronic permittivity and, except in most magnets, the Born charges. Where it can't take the ground state's functional, another stands in. Harmonic vibrations give the ions' part. Against measurements, r²SCAN's electronic permittivity was typically 5% off (HSE06's 2%), at worst 31% high or 66% low, and the top frequency 3%. Across 120 crystals, r²SCAN's static permittivity was typically 4% off below 20, and 21% above. Our DFT code gives the electrons' response and force constants. A repeat uses VASP. Our own scripts take slopes where runs give only forces or Berry phases, impose symmetry and sum rules, find the modes, and apply Gonze and Lee's formulas."}, "notes": ["Our DFT code calculated the response to a field and the vibrations at Γ by perturbation theory in r²SCAN0, for the relaxed crystal. The force constants come from a coarser k-mesh than usual, and are corrected by the change that r²SCAN shows between the two."], "structure": {"cell": {"a": 24.85, "b": 5.54, "c": 5.566}, "sites": [["Sr", "4a", 0, 0.251, 0], ["Bi", "8b", 0.1999, 0.2208, 0.0897], ["Nb", "8b", 0.0834, 0.2499, 0.4997], ["O", "4a", 0, 0.2922, 0.468], ["O", "8b", 0.0681, 0.0148, 0.7376], ["O", "8b", 0.0834, 0.4809, 0.2073], ["O", "8b", 0.1566, 0.1898, 0.4632], ["O", "8b", 0.2509, 0.4759, 0.2849]], "relaxed_in": "r²SCAN0", "starting_structure": "a calculated one from the Materials Project"}, "values": {"electronic_permittivity": 4.77, "static_permittivity": 96.7, "refractive_index": 2.183, "birefringence": 0.014, "lowest_optical_vibration_at_Γ_in_cm⁻¹": 39, "highest_vibration_at_Γ_without_the_longitudinal_shift_in_cm⁻¹": 930, "highest_vibration_at_Γ_with_the_longitudinal_shift_in_cm⁻¹": 930}, "notes_on_the_results": {"notes": ["Electronic permittivity ε∞, with the ions held: 4.76 along a, 4.80 along b and 4.74 along c, with a mean of 4.77. Well below the gap and above the vibrations, the mean gives a refractive index of 2.183, and the birefringence is 0.014.", "Born charges in e, as means over directions, with their range over an element's sites: Sr +2.53, Bi +4.48, Nb +7.52, O −3.09 to −2.78.", "Static permittivity, with the ions free and the cell held: 196 along a, 47.2 along b and 46.6 along c, with a mean of 96.7. Of the 91.9 that the ions add to the mean, 56.3 comes from the vibration at 39 cm⁻¹ (kinetic energy 55% Bi and 33% O) and 7.60 from that at 213 cm⁻¹ (70% O and 25% Nb). The polar vibrations' mean frequency, weighted by what each adds and taken over inverse squares, is 47 cm⁻¹.", "Optical vibrations at Γ, without the longitudinal shift, run from 39 to 930 cm⁻¹, and number 81. The lowest one's kinetic energy is 55% Bi and 33% O, and the highest one's 99% O. With the field that a long polar wave brings, the polar vibrations reach 929 cm⁻¹ at most, so the highest frequency is still the 930 of one that isn't polar."]}, "run_times": {"this_calculation": ["Our DFT code, r²SCAN0 DFPT Γ-point phonons with their ground state (28 atoms, 15 k-points): 1.7 h on 32 vCPUs (Intel Xeon).", "Our DFT code, r²SCAN DFPT Γ-point phonons with their ground state, 2 runs (28 atoms): 2.1 min (15 k-points) and 2.8 min (48 k-points) on 16 vCPUs (Intel Xeon).", "Our DFT code, r²SCAN0 single point (28 atoms, 20 k-points): 58 s on 16 vCPUs (Intel Xeon).", "Our DFT code, r²SCAN0 DFPT permittivity and Born charges with their ground state (28 atoms, 20 k-points): 12 min on 32 vCPUs (Intel Xeon).", "Together these used 61 vCPU-hours."]}}